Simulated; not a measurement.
{"formula": "GaAlAs2", "space_group": "R3m", "property": "band gap's change with temperature", "method": {"name": "the non-adiabatic theory of Allen, Heine and Cardona, with r²SCAN's electrons and harmonic phonons from displaced atoms in a supercell, and a learned potential's thermal expansion", "program": "VASP 6.6.1, with our DFT code for the Born charges, the electronic permittivity and the expansion's effect on the gap; UPET 0.3.1 for the learned potentials; phonopy 4.13.0 to test the phonons; and our own scripts for the force constants, the longest polar waves, Fröhlich's estimate and the expansion", "known_error": "In our tests on tetrahedral group IV, III–V and II–VI semiconductors, 12 slopes near 300 K were typically 12% off measurement, mostly too gentle, and 15 zero-point shifts 40% off (most against the values in Miglio et al., arXiv:2011.12765), mostly too large in size, but other crystals may err far more: in LiH the method missed nearly all of the gap's measured fall from 0 to 300 K."}, "notes": ["Each shift, and each change of the cell, is from the static crystal, whose atoms are at rest. A band edge's shift is positive upward in energy. The edges' wave vectors are the ground state's, and a real or warm crystal may order its valleys otherwise. Excitons, spin–orbit coupling and the phonons' anharmonicity are left out.", "The thermal expansion is by the quasi-harmonic approximation to first order, in the learned potential PET-OMAD, on a structure that the potential relaxed and DFT didn't. Its strains are put on the cell that is given, and DFT gives their effect on the gap.", "Such potentials' expansions are typically 10 to 20% off measurement, and sometimes far more, and they often err on which axis expands more.", "The phonons were calculated in one supercell, of 108 atoms and with one wave vector for its electrons, and interpolated to a mesh of 28×28×28, with a correction for longer polar waves.", "The interpolation has the atoms' dipoles but not their quadrupoles, which overstates the piezoelectric coupling to sound, and can steepen the gap's fall by a few hundredths of a meV/K.", "Fröhlich's binding, αħω, is what the field of the polar phonons alone would give a carrier at its band edge, and is only for comparison. Its mass is the square of the mean of √m over directions and over the edge's bands, a polar phonon's energy from the edge.", "The gap at 300 K is the ground state's gap plus the shift, so it has that gap's error.", "The remaining notes are on the crystal's structure and ground state.", "The gap in r²SCAN is typically 20 to 30% too narrow, by our tests."], "values": {"slope_at_300_K_meV_per_K": -0.42, "zero_point_shift_meV": -76, "shift_at_300_K_meV": -159, "change_from_0_to_300_K_meV": -83, "band_gap_at_300_K_in_r²SCAN_eV": 1.18, "by_vibrations_at_a_fixed_lattice": {"slope_at_300_K_meV_per_K": -0.32, "zero_point_shift_meV": -49, "shift_at_300_K_meV": -119}, "by_thermal_expansion": {"slope_at_300_K_meV_per_K": -0.09, "zero_point_shift_meV": -27, "shift_at_300_K_meV": -40}, "valence_edge_at_a_fixed_lattice": {"at": "Γ", "slope_at_300_K_meV_per_K": 0.18, "zero_point_shift_meV": 30, "shift_at_300_K_meV": 67}, "conduction_edge_at_a_fixed_lattice": {"at": "Γ", "slope_at_300_K_meV_per_K": -0.14, "zero_point_shift_meV": -19, "shift_at_300_K_meV": -51}, "frohlich_coupling": {"hole": 0.22, "electron": 0.097}, "frohlich_binding_meV": {"hole": 9, "electron": 4}, "frohlich_mass_m_e": {"hole": 0.49, "electron": 0.093}, "mean_electronic_permittivity": 9.8, "mean_static_permittivity": 11.8, "mean_polar_phonon_meV": 41, "mean_phonon_meV": 26, "rms_displacement_along_one_axis_pm": {"Al": {"0 K": 5.1, "300 K": 9.1}, "Ga": {"0 K": 4.3, "300 K": 9.2}, "As": {"0 K": 4.0, "300 K": 8.5}}, "volume_change_in_a_learned_potential_percent": {"0 K": 0.44, "300 K": 0.66}, "axes_change_at_300_K_in_a_learned_potential_percent": {"a": 0.21, "c": 0.24}}, "structure": {"cell": {"a": 4.012, "c": 19.652}, "sites": [["Ga", "3a", 0, 0, 0], ["Al", "3a", 0, 0, 0.4995], ["As", "3a", 0, 0, 0.125], ["As", "3a", 0, 0, 0.6247]], "relaxed_in": "r²SCAN", "starting_structure": "a calculated one from the Materials Project"}, "ground_state": {"method": "r²SCAN", "program": "our DFT code", "energy_above_hull_meV_per_atom": 3, "band_gap_eV": 1.34, "magnetic_order": "none"}, "notes_on_the_results": {"notes": ["A second learned potential, PET-MAD, gives its own expansion, likewise of a structure that it relaxed, which moves the gap by −27 meV at 0 K and −45 meV at 300 K, with a slope of −0.111 meV/K.", "Halving that mesh moves the shifts at 0 and 300 K by 3 and 3 meV, and the slope by 0.00 meV/K.", "In VASP's runs for the vibrations, the gap between the wave vectors of the ground state's edges is 1.32 eV before any shift."]}, "run_times": {"this_property": ["Our DFT code, r²SCAN single point, 8 runs (4 atoms): from 5 s (256 k-points) to 9 s (500 k-points) on 4 vCPUs (AMD EPYC), summing to 66 s.", "Our DFT code, r²SCAN DFPT permittivity and Born charges with their ground state (4 atoms, 256 k-points, 864-point k-mesh for the density and further k-points of its own for the field's response): 1.7 min on 4 vCPUs (Intel Xeon Platinum 8259CL).", "The learned potential PET-OMAD, relaxation, and quasi-harmonic phonons in supercells (4-atom unit cell): 52 s on 4 vCPUs (AMD EPYC).", "Our DFT code, r²SCAN single point with band energies, 8 runs (4 atoms, 108 k-points): from 5 s (bands at 5 k-points) to 8 s (bands at 39 k-points) on 4 vCPUs (AMD EPYC), summing to 53 s.", "The learned potential PET-MAD, relaxation, and quasi-harmonic phonons in supercells (4-atom unit cell): 75 s on 4 vCPUs (AMD EPYC)."]}}